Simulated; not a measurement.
{"formula": "YCu2Si2", "space_group": "I4/mmm", "property": "optical response and colour of a metal", "method": {"name": "r²SCAN", "program": "dft", "known_error": "In our tests on 21 metals, its reflectance near 633 nm missed the measured one by 4 percentage points in the median, but by 19 to 28 in copper, TiN and AuAl₂, and in an earlier test by 38 in VN."}, "notes": ["The spectrum is that of independent particles, without local fields or spin–orbit coupling. The free electrons' damping isn't calculated, but taken as 0.1 eV. The transitions between bands are smeared by 0.1 eV, and their lifetimes, which would smooth peaks and dips, are left out.", "A reflectance is a flat surface's at normal incidence, and the colour is that of its mirror reflection in daylight. They and ε are means over polarisations. The film is free-standing and has that mean ε, and the sunlight is AM1.5G. The sphere is far smaller than the wavelength, and a value for a range is a mean over photon energy.", "r²SCAN puts the filled d bands of Cu too high, so any transitions from them begin too low, in a true metal by some tenths of an eV.", "The lowest plasmon is taken as the first energy at which ε₁ rises through zero with an ε₂ under 2, or under 5 if that zero is sharp. The strongest peak of energy loss can lie far higher. Over 8 eV ε₁ often grazes zero, so the plasmon can be many eV wide, and another zero could have counted. Its energy hasn't been tested against measurement."], "values": {"unscreened_plasma_energy_of_free_electrons_eV": 5.07, "polarisation_of_plasmon_and_onset": "none, as they are those of the mean ε", "lowest_plasmon_eV": 16.62, "interband_onset_eV": null, "reflectance_percent": {"450 nm": 49, "550 nm": 47, "633 nm": 52, "650 nm": 52}, "permittivity_at_633_nm": {"ε1": 0.53, "ε2": 18}, "interband_ε2": {"0.5 eV": 19, "0.75 eV": 20, "1 eV": 17, "1.25 eV": 18, "1.5 eV": 20, "2 eV": 18, "3 eV": 15, "5 eV": 9.2}, "colour_CIELAB": {"L*": 75, "a*": 4, "b*": 0, "C*": 4}, "sunlight_absorbed_by_an_opaque_piece_percent": 46, "daylight_through_a_10_nm_film_percent": 28, "width_of_hyperbolic_range_eV": 0.0, "absorption_of_a_small_sphere_in_water_um2_per_um3": {"400 to 700 nm": 15, "700 to 1350 nm": 6.4}, "mean_interband_ε2_from_800_to_2500_nm": 19}, "structure": {"cell": {"a": 3.969, "c": 9.894}, "sites": [["Y", "2a", 0, 0, 0], ["Cu", "4d", 0, 0.5, 0.25], ["Si", "4e", 0, 0, 0.3813]], "relaxed_in": "r²SCAN", "starting_structure": "a calculated one from the Materials Project"}, "ground_state": {"method": "r²SCAN", "program": "dft", "energy_above_hull_meV_per_atom": 0, "magnetic_order": "none"}, "notes_on_the_results": {"notes": ["The mean ε₁ first rises through zero at 1.13 eV, but with an ε₂ of 17 that is too damped to count as a plasmon. The lowest zero that is sharp, or has little loss, is the plasmon at 16.62 eV.", "Up to 8 eV, the mean ε₂ of the transitions between bands has local peaks of 20 at 0.7 eV and 22 at 1.7 eV. It is already over 1 at 0.3 eV, the lowest energy that is looked at, so no onset is given. A clear window, in which it stays under 1 just above the plasmon, is looked for only where the plasmon lies under 5 eV.", "At 633 nm, by axis, ε is 1.0 + 18i across c and −0.41 + 18i along c.", "Between 0.5 and 5 eV, a small sphere of it in water absorbs with its most prominent peak at 1.14 eV, where its cross-section for each volume is 7.7 μm² per μm³ and ε is −3.5 + 10i for the polarisation that absorbs most. By 5 eV that cross-section has risen further, to 57. The sphere's plasmon needs ε₁ near −3.5 and a small ε₂.", "From 2.87 eV to 3.43 eV, ε₁ is negative for one polarisation and positive for another, and that is the widest of several such stretches. But to count as hyperbolic it has to be larger in size than ε₂ in both, and no such range is 0.05 eV wide. Within that stretch it comes nearest at 3.29 eV, where ε is 0.58 + 13i across c and −0.53 + 12i along c."]}, "run_times": {"this_property": ["r²SCAN single point with independent-particle optics (5 atoms, 864 k-points, 30 empty bands): 2.3 min on 4 vCPUs (AMD EPYC)."]}}